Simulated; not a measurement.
{"formula": "K2CaZrSe4", "space_group": "P2/m", "property": "Bader charges", "method": {"name": "r²SCAN+rVV10, with Bader's analysis of the density", "program": "our DFT code", "known_error": "In our tests on over 100 crystals, our DFT code's and VASP's mean charges of an element differed by 0.01 e in the median, and by about 0.3 e at most, in perchlorates, where our DFT code's match a calculation with all the electrons."}, "notes": ["Sites are numbered by element in the order of the structure's list, and are given only where an element's atoms differ by 0.05 e or more.", "A Bader charge is not an oxidation state: in a salt it's usually smaller, and in an alloy it also counts how the atoms share the space.", "Our own script averages the atoms' charges, and gives any maximum of the density on a bond between two like atoms of a non-metal or metalloid to those atoms."], "caution": "The crystal's structure or ground state is in some doubt; see the notes after the results.", "structure": {"cell": {"a": 7.179, "b": 4.081, "c": 7.855, "beta": 107.04}, "sites": [["K", "1a", 0, 0, 0], ["K", "1e", 0.5, 0.5, 0], ["Ca", "1f", 0, 0.5, 0.5], ["Zr", "1g", 0.5, 0, 0.5], ["Se", "2m", 0.2588, 0, 0.7048], ["Se", "2n", 0.2838, 0.5, 0.2986]], "relaxed_in": "r²SCAN+rVV10", "starting_structure": "a calculated one from the Alexandria database"}, "values": {"mean_charges_e": {"K": 0.79, "Ca": 1.48, "Zr": 2.1, "Se": -1.29}, "charges_of_unlike_sites_e": {"Se1": -1.32, "Se2": -1.27}, "mean_basin_volumes_Å3": {"K": 21.2, "Ca": 13.5, "Zr": 13.9, "Se": 37.6}}, "ground_state": {"method": "r²SCAN+rVV10", "program": "our DFT code", "energy_above_hull_meV_per_atom": 22, "magnetic_order": "none"}, "notes_on_the_results": {"notes": ["The remaining notes are on the crystal's structure and ground state.", "The crystal lies 22 meV per atom above another structure of this formula, one from our own calculations in space group C2/c.", "At its size, the gap in r²SCAN+rVV10 is typically 20 to 40% too narrow, by our tests, and can be under half the real one."]}, "run_times": {"this_property": ["Our DFT code, r²SCAN+rVV10 single point with Bader charges (8 atoms, 168 k-points): 14 s on 4 vCPUs (AMD EPYC)."]}}